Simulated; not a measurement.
{"formula": "MgNi2Si", "space_group": "P6_3/mmc", "property": "relaxed structure and formation energy", "method": {"name": "r²SCAN", "program": "dft", "known_error": "On alloys and other crystals with few anions or none in our tests, it missed measured formation enthalpies by 0.05 eV per atom and volumes by 1.5% on average. Its competing phases and elements may have used any of our builds. Put on one zero, their energies agreed within 0.13 meV per atom in nine of ten, but about one magnetic run in fifty ended in another state."}, "notes": ["A learned potential took the relaxation's first steps, and DFT finished it. No distortion of lower symmetry was looked for, except any that an order of spins or orbitals brings, so the crystal may be unstable against one.", "The hull is built from a list of measured and predicted phases of these elements, in the same method. Most of those were relaxed by a learned potential and then loosely by DFT, which in a few left the potential's cell as it was.", "In our tests the cohesive energies of 22 transition metals missed by 0.4 eV per atom on average, and a compound carries its elements' errors in proportion.", "The states at the Fermi level are averaged over about 0.1 eV.", "The formation energy is relative to hcp Mg, ferromagnetic fcc Ni and diamond Si."], "structure": {"cell": {"a": 3.868, "c": 8.13}, "sites": [["Mg", "2c", "1/3", "2/3", 0.25], ["Ni", "4f", "1/3", "2/3", 0.5716], ["Si", "2a", 0, 0, 0]], "relaxed_in": "r²SCAN", "before_relaxation": {"source": "a guess, made by putting other elements into another crystal's structure, and relaxing or resizing it with learned potentials", "space_group": "P6_3/mmc", "cell": {"a": 3.876, "c": 8.053}, "sites": [["Mg", "2c", "1/3", "2/3", 0.25], ["Ni", "4f", "1/3", "2/3", 0.5709], ["Si", "2a", 0, 0, 0]]}}, "values": {"formation_energy_eV_per_atom": -0.422, "energy_above_hull_meV_per_atom": 83, "cohesive_energy_eV_per_atom": 4.34, "band_gap_eV": 0.0, "states_at_fermi_level_per_eV_per_atom": 0.54, "unenhanced_sommerfeld_coefficient_mJ_per_K2_per_mol_of_atoms": 1.28, "density_g_per_cm3": 5.35, "volume_Å3_per_atom": 13.16, "magnetic_order": "none", "dimensions_of_bonding": 3, "is_polar": false, "nearest_neighbours_Å": {"Ni–Si": 2.31, "Mg–Ni": 2.61}, "neighbours": {"Mg": "8 Ni (2 at 2.61 and 6 at 2.66 Å) and 6 Si at 3.02 Å", "Ni": "3 Si at 2.31 Å, 4 Ni (3 at 2.52 and 1 at 2.90 Å) and 4 Mg (1 at 2.61 and 3 at 2.66 Å)", "Si": "6 Ni at 2.31 Å and 6 Mg at 3.02 Å [distorted icosahedron]"}, "shortest_distances_of_other_pairs_Å": {"Mg–Mg": 3.87, "Si–Si": 3.87}, "lowest_mixture_of_other_formulas": [{"formula": "Mg6Ni16Si7", "space_group": "Fm-3m", "share_of_atoms": 0.806, "formation_energy_eV_per_atom": -0.534, "structure_is_from": "the Materials Project"}, {"formula": "Mg3Ni2Si2", "space_group": "Pbcm", "share_of_atoms": 0.194, "formation_energy_eV_per_atom": -0.386, "structure_is_from": "Alexandria"}], "energy_above_that_mixture_meV_per_atom": 83}, "notes_on_the_results": {"notes": ["Learned potentials relaxed some other structures of this formula and put them higher, and DFT didn't calculate them. The nearest is in space group Fm-3m, and is estimated to lie about 65 meV per atom higher.", "The relaxed crystal is itself among the listed phases, one built by analogy with a form of CaNi₂Si.", "No lower state came from starting with parallel or opposed spins."]}, "run_times": {"relaxation_and_ground_state": ["The learned potential PET-OMat, first guess at the structure, which DFT may not use (8 atoms): 10 s on 4 vCPUs (AMD EPYC).", "r²SCAN single point, 10 runs (8 atoms): from 4 s (405 k-points, light settings) to 10 s (405 k-points, spin-polarised, light settings) on 4 vCPUs, summing to 72 s.", "r²SCAN single point, 2 runs (16 atoms, 250 k-points, spin-polarised, light settings): 8 to 15 s each on 16 vCPUs.", "r²SCAN relaxation (8 atoms, 500 k-points, 7 steps): 12 s on 4 vCPUs (Intel Xeon).", "r²SCAN single point with band energies (8 atoms, 500 k-points, bands at 185 k-points): 12 s on 4 vCPUs (Intel Xeon).", "Together these used 13 vCPU-minutes."]}}